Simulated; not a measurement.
{"formula": "SbOF", "space_group": "Pnma", "property": "point defect", "of": {"defect": "interstitial F"}, "method": {"name": "r²SCAN+rVV10 supercell at one k-point, searched from several starting structures in PBEsol, relaxed in VASP, given its energies by single points in our DFT code, corrected for its size, and set against HSE06's band edges", "program": "VASP 6.6.1 for the supercells' structures, with our DFT code for their energies, our DFT code for the band edges and the permittivity, and pydefect 0.10.1 for the correction", "known_error": "This sort of defect wasn't checked systematically, but donors' levels deeper than 0.1 eV were 0.4 eV from measured ones on average, and anion vacancies' 0.6 eV; formation energies were 0.5 eV off for Schottky and Frenkel pairs, nearly all in halides, and a like calculation of neutral oxygen vacancies was 0.8 eV off. All those tests but the oxygen vacancies' had VASP's energies for the supercells, and not our DFT code's. The cells weren't relaxed again in our DFT code, which would usually change the energies only slightly."}, "notes": ["Charges from +1 to −1 were calculated, in a supercell of 48 atoms whose images lie 9.8 Å apart. There, at one mean-value k-point, away from Γ, VASP relaxed nine defect structures with PBEsol, and then, with r²SCAN+rVV10, the best at each charge that the defect held. A relaxation stops, often at its first step in the second functional, once it is predicted to gain under 4 meV more in the first or 8 meV in the second, and that gain is counted. One that runs out of steps may have up to 50 meV left. The size correction (after Kumagai and Oba) uses a static permittivity of 7 to 44 by axis.", "Only its likeliest places were calculated, so a lower one may have been missed. Only the nearest neighbours are listed, so longer bonds may be left out. HSE06 often makes so wide a gap too narrow, by a few tenths of an eV or, in the widest, by over 2 eV, so levels may lie further from one edge or both than is given, and one just inside the true gap may be missed. The edges' error also passes into the formation energies of charged states, and of those with a shallow or localised carrier.", "The remaining notes are on the crystal's structure and ground state.", "The gap in r²SCAN+rVV10 is typically 20 to 30% too narrow, by our tests."], "structure": {"cell": {"a": 8.861, "b": 4.074, "c": 5.36}, "sites": [["Sb", "4c", 0.0718, 0.25, 0.2188], ["O", "4c", 0.4426, 0.25, 0.5891], ["F", "4c", 0.2666, 0.25, 0.0428]], "relaxed_in": "r²SCAN+rVV10", "starting_structure": "a measured one from the Crystallography Open Database"}, "values": {"host_band_gap_eV": 4.18, "stable_charges": [1, -1], "transition_levels": [{"charges": "+1/-1", "above_valence_band_eV": 1.3, "below_conduction_band_eV": 2.89}], "formation_energy_with_fermi_level_at_valence_band_top_eV": {"+1": -0.17, "-1": 2.43}, "formation_energy_with_fermi_level_in_mid_gap_eV": 0.34, "growth_for_these_energies": {"favours_the_defect": "most", "chemical_potentials_from_elements_at_0_K_eV": {"F": -3.17}, "in_equilibrium_with": ["solid Sb₃O₂F₅ from the Materials Project", "solid SbO₂ from the Materials Project"]}, "opposite_growth": {"chemical_potentials_from_elements_at_0_K_eV": {"F": -3.42}, "in_equilibrium_with": ["elemental Sb", "solid Sb₂O₃ from the Materials Project"], "adds_to_formation_energy_eV": 0.25}}, "ground_state": {"method": "r²SCAN+rVV10", "program": "our DFT code", "energy_above_hull_meV_per_atom": 0, "magnetic_order": "none"}, "notes_on_the_results": {"notes": ["Aligned by the mean electrostatic potential, HSE06's valence-band top lies 0.38 eV below r²SCAN+rVV10's, and its conduction-band bottom 0.31 eV above r²SCAN+rVV10's, whose gap is 3.50 eV with the supercell's settings. These values leave out spin–orbit coupling, which narrows the ground state's gap by 0.03 eV. Unless it is said below, a deep level stays put while those edges move, so its depth changes by that edge's shift.", "The formation energies and levels are from single points in our DFT code with r²SCAN+rVV10, at the same k-point, on the structures that VASP relaxed: the perfect cell's and the defect's at charges of +1, 0 and −1, and also as the trapped hole distorts it. The elements' energies are our DFT code's too, as the chemical potentials are. The structures, the spins, the orbitals that decide which states count and the relaxation that follows a capture are VASP's. So are r²SCAN's own gap and band edges above.", "The level (+1/−1) takes more than one electron at once (negative U), and there the charge 0 lies 0.15 eV higher with its hole self-trapped (and its self-interaction taken out).", "At a charge of −1, it has 1 Sb at 2.03 Å and 1 F at 2.37 Å, and one F atom has moved 1.0 Å away from it. At a charge of +1, it has 1 Sb at 1.88 Å, and one F atom has moved 0.8 Å off its site.", "From its element at 0 K, whatever else that would form, it costs 3.17 eV less.", "The following capture's numbers are only for information, and aren't settled, since one of its two states is never stable. At a charge of 0 the defect can capture an electron from the conduction-band bottom, which frees 3.03 eV. The atoms then move, by 4.2 amu^½ Å in mass-weighted distance, and give 1.46 eV to phonons, so the emission peaks at 1.57 eV. Of that relaxation, 0.39 eV is the correction for the cell's size, mostly for the ions' polarisation beyond it. The motion and its forces are only those within the cell. By the forces that set off that motion, the phonons' mean energy is 52 meV, and so the Huang–Rhys factor is 28. That makes the band 0.65 eV wide at half its height in the cold, and 0.74 eV at 300 K. The two states' parabolas cross 0.42 eV up, which is the classical barrier to capture without light. Any error in HSE06's gap passes into these energies. This capture is at the level (0/−1), 1.15 eV above the valence-band top and 3.03 eV below the conduction-band bottom. That isn't among the levels above, since the state at a charge of 0 misses being stable by 0.15 eV where it comes nearest. In that state the hole traps itself. 41% of its orbital is on one Sb, with 24% in all on two F and 19% in all on two O nearby. The Sb's 3 bonds to O, of 2.03 to 2.17 Å, shorten by between 0.07 and 0.10 Å, and its 2 bonds to F, of 2.05 to 2.21 Å, shorten by between 0.05 and 0.24 Å. The Sb moves 0.22 Å relative to those neighbours. Another bond of 2.18 Å, between one F and one Sb, lengthens by 0.45 Å.", "With the Fermi level at the valence-band top, the formation energy is 1.28 eV at a charge of 0. By these runs that charge is never stable.", "F₂ and O₂ are taken as no richer than at 1000 K and 1 bar, and all else is at 0 K. With the Fermi level less than 0.17 eV above the valence-band top, or less than 1.75 eV below the conduction-band bottom, its energy is below zero, so it would form until it had pushed the Fermi level back."]}, "run_times": {"this_property": ["Our DFT code, r²SCAN single point, 2 runs (12 atoms): 7 s (48 k-points) and 9 s (180 k-points) on 4 vCPUs (AMD EPYC).", "Our DFT code, r²SCAN single point with band energies, 4 runs (12 atoms): from 9 s (48 k-points, bands at 6 k-points) to 19 s (48 k-points, bands at 84 k-points) on 4 vCPUs (AMD EPYC), summing to 52 s.", "Our DFT code, HSE06 single point with band energies (12 atoms, 32 k-points, bands at 3 k-points): 36 s on 16 vCPUs (AMD EPYC).", "Our DFT code, r²SCAN DFPT Γ-point phonons, permittivity and Born charges with their ground state (12 atoms, 48 k-points, further k-points of its own for the field's response): 24 s on 16 vCPUs (AMD EPYC).", "pydefect, finite-size charge corrections, 21 runs: 2 to 3 s each on 4 vCPUs, summing to 49 s.", "Our DFT code, r²SCAN+rVV10 single point, 5 runs (1 k-point): from 11 s (48 atoms) to 34 s (49 atoms, spin-polarised) on 4 vCPUs (Intel Xeon), summing to 97 s.", "Our DFT code, r²SCAN+rVV10 single point with band energies, 2 runs (12 atoms, 108 k-points): 8 s (bands at 4 k-points) and 27 s (bands at 14 k-points) on 4 vCPUs (Intel Xeon).", "Its runs, timed or not, include those on the perfect crystal, and any on an element, but not those behind its hull of competing phases."]}}